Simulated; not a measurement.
{"formula": "SrCO3", "space_group": "Pnma", "property": "point defect", "of": {"defect": "Na on Sr's site"}, "method": {"name": "r²SCAN supercell at one k-point, searched from several starting structures in PBEsol, corrected for its size, and set against HSE06's band edges", "program": "VASP 6.6.1, with our DFT code for the band edges and the permittivity, and pydefect 0.10.1 for the correction", "known_error": "Twenty-four acceptors' levels were 0.26 eV from measured ones on average, and mostly too deep, and localised holes were up to 0.8 eV too deep; formation energies were 0.5 eV off for Schottky and Frenkel pairs, nearly all in halides, and a like calculation of neutral oxygen vacancies was 0.8 eV off."}, "notes": ["Charges from +1 to −1 were calculated, in a supercell of 80 atoms whose images lie 10.3 Å apart. There, at one mean-value k-point, away from Γ, VASP relaxed eight defect structures with PBEsol, and then, with r²SCAN, the best at each charge that the defect held. A relaxation stops, often at its first step in the second functional, once it is predicted to gain under 4 meV more in the first or 8 meV in the second, and that gain is counted. One that runs out of steps may have up to 50 meV left. The size correction (after Kumagai and Oba) uses a static permittivity of 6.3 to 7.9 by axis.", "The remaining notes are on the crystal's structure and ground state.", "The gap in r²SCAN is typically 20 to 30% too narrow, by our tests."], "caution": "Some of these results are doubtful; see the notes after them.", "values": {"host_band_gap_eV": 6.44, "stable_charges": [0, -1], "further_charges_may_be_stable": true, "transition_levels": [{"charges": "0/-1", "above_valence_band_eV": 1.67, "below_conduction_band_eV": 4.77, "kind": "hole localised at the defect"}], "formation_energy_with_fermi_level_at_valence_band_top_eV": {"0": 0.99, "-1": 2.66}, "formation_energy_with_fermi_level_in_mid_gap_eV": -0.56, "growth_for_these_energies": {"favours_the_defect": "most", "chemical_potentials_from_elements_at_0_K_eV": {"Na": -3.1, "Sr": -7.12}, "in_equilibrium_with": ["O₂ gas at 1000 K and 1 bar", "solid Na₂C₂O₅ from our own calculations"]}, "unpaired_electrons": {"0": 1, "-1": 0}, "capture_of_a_carrier": {"charge_before": 0, "captures": "electron", "zero_phonon_line_eV": 4.77, "relaxation_energy_eV": 1.14, "mean_phonon_energy_meV": 66, "huang_rhys_factor": 17.3, "classical_barrier_to_nonradiative_capture_eV": 2.89, "emission_peak_if_radiative_eV": 3.63, "emission_width_at_300_K_eV": 0.7}}, "structure": {"cell": {"a": 5.987, "b": 5.114, "c": 8.434}, "sites": [["Sr", "4c", 0.2434, 0.25, 0.0837], ["C", "4c", 0.087, 0.25, 0.7416], ["O", "4c", 0.0963, 0.25, 0.5894], ["O", "8d", 0.0876, 0.0321, 0.8183]], "relaxed_in": "r²SCAN", "starting_structure": "a measured one from the Crystallography Open Database"}, "ground_state": {"method": "r²SCAN", "program": "our DFT code", "energy_above_hull_meV_per_atom": 0, "magnetic_order": "none"}, "notes_on_the_results": {"notes": ["Aligned by the mean electrostatic potential, HSE06's valence-band top lies 0.89 eV below r²SCAN's, and its conduction-band bottom 0.46 eV above r²SCAN's, whose gap is 5.09 eV with the supercell's settings. Unless it is said below, a deep level stays put while those edges move, so its depth changes by that edge's shift.", "At the level (0/−1) the hole is localised on and around one O (one with 1 C, 1 Na and 2 Sr neighbours). Its energy is taken from the orbital that it empties, in the distorted cell with that orbital filled, since r²SCAN would spread it out, and moves with the valence-band top from r²SCAN to HSE06. It isn't known whether the defect can turn positive, since no starting structure put a second hole into the first one's distortion.", "At a charge of −1, it has 9 O at 2.61 to 2.81 Å and 3 C at 3.05 to 3.08 Å, where Sr had 9 O at 2.57 to 2.73 Å and 3 C at 3.05 Å. At a charge of 0 the defect has the localised hole. 39% of its orbital is on one O, with 57% in all on two more O nearby. The first O's bond to C, of 1.29 Å, shortens by 0.01 Å, its 2 bonds to Sr, of 2.53 to 2.61 Å, lengthen by between 0.13 and 0.23 Å, and its bond to Na, of 2.70 Å, lengthens by 0.14 Å.", "At a charge of 0 the defect can capture an electron from the conduction-band bottom, which frees 4.77 eV. The atoms then move, by 3.3 amu^½ Å in mass-weighted distance, and give 1.14 eV to phonons, so the emission peaks at 3.63 eV. Of that relaxation, 0.46 eV is the correction for the cell's size, mostly for the ions' polarisation beyond it. The motion and its forces are only those within the cell. By the forces that set off that motion, the phonons' mean energy is 66 meV, and so the Huang–Rhys factor is 17. That makes the band 0.65 eV wide at half its height in the cold, and 0.70 eV at 300 K. The two states' parabolas cross 2.9 eV up, which is the classical barrier to capture without light. Any error in HSE06's gap passes into these energies. Stiff modes rule the phonons' mean energy, so the Huang–Rhys factor is a lower bound. The electron is taken from its band's edge, though by this method it first traps itself in this crystal, by 1.21 eV, which would lower the zero-phonon line by as much. In our tests in GaN, this method's emission peaks were 0.15 to 0.9 eV too low.", "By this method a hole also traps itself in the perfect crystal, by 0.79 eV, so no more than the rest of its depth binds it to the defect.", "O₂ is taken as no richer than at 1000 K and 1 bar, and all else is at 0 K. With the Fermi level less than 3.78 eV below the conduction-band bottom its energy is below zero, so it would form until it had pushed the Fermi level back.", "Only the nearest neighbours are listed, so longer bonds may be left out. HSE06 often makes so wide a gap too narrow, by a few tenths of an eV or, in the widest, by over 2 eV, so levels may lie further from one edge or both than is given, and one just inside the true gap may be missed. The edges' error also passes into the formation energies of charged states, and of those with a shallow or localised carrier."]}, "run_times": {"this_property": ["Our DFT code, r²SCAN single point (20 atoms, 36 k-points): 4 s on 4 vCPUs (AMD EPYC).", "Our DFT code, HSE06 single point with band energies (20 atoms, 24 k-points, bands at 1 k-point): 35 s on 16 vCPUs (Intel Xeon).", "Our DFT code, r²SCAN single point with band energies (20 atoms, 90 k-points, bands at 4 k-points): 10 s on 4 vCPUs (AMD EPYC).", "Our DFT code, r²SCAN DFPT Γ-point phonons, permittivity and Born charges with their ground state (20 atoms, 36 k-points, further k-points of its own for the field's response): 32 s on 16 vCPUs (AMD EPYC).", "pydefect, finite-size charge corrections, 16 runs: 2 to 6 s each on 4 vCPUs, summing to 42 s.", "Its runs, timed or not, include those on the perfect crystal, and any on an element, but not those behind its hull of competing phases."]}}